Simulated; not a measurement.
{"conductor": "Nb (bcc)", "boundary": "Σ3 (774)/(558)[1-10] asymmetric tilt boundary", "disorientation_deg": 60.0, "series": ["The resistance of grain boundaries in Nb (bcc): the misorientation of the (111) twin, on other planes through [1-10]", "The resistance of the Σ3 (774)/(558)[1-10] asymmetric tilt boundary in cubic conductors"], "method": "Landauer transmission at zero bias between two semi-infinite perfect crystals, from plane-wave PAW DFT in our DFT code, in r²SCAN, PBEsol and LAK (the meta-GGA of Lebeda, Aschebrock and Kümmel), all on one structure. The junction's potential comes from a slab of 317 atoms, with about 15 Å or more of each crystal, k-points that span 38 Å or more, a Gaussian smearing of 0.1 eV and no search for lower electronic states. Each crystal's potential comes from a bulk run of its own. The plane waves fade out smoothly around 330 eV in r²SCAN, 300 eV in PBEsol and 570 eV in LAK. The conductance per area, G, is averaged over the electrons' energies at 300 K, with the atoms at rest, and is summed over 126 inequivalent k-points in r²SCAN, which the program refined. With G₁ and G₂ the perfect crystals' ballistic conductances, the specific resistance is 1/G − (1/G₁ + 1/G₂)/2, a formula that takes the arriving electrons' directions to be randomised. 1 fΩ m² is 10⁻¹⁵ Ω m². In r²SCAN, PBEsol and LAK we left out the program's second self-consistent run, at 300 K and on refined k-points.", "structure_found_by": "The clean boundary is flat, ordered and at 0 K. 1,351 trials on interatomic potentials, ranked by the learned potential PET-MAD, proposed its forms. r²SCAN relaxed the best in a periodic bicrystal, whose boundaries are about 13 Å apart, and this is the lowest that ended soundly, or the simplest that ties with it. It was then set between two perfect crystals at r²SCAN's lattice, which were held at the offset of that bicrystal's grains, and r²SCAN relaxed the 19 Å between them again, in a slab with about 7 Å or more of each.", "tests": "On 15 ordered grain boundaries in 11 conductors, 25 Å of each crystal in the slab changed the resistance by at most 0.5%. Relaxing a region about 10 Å thicker around each of those boundaries changed its resistance by at most 2%. As a second code, SIESTA with TBtrans repeated 200 of our smaller ordered boundaries in PBEsol, on the same structures and by the same formula. Of those, 95 had a guest, and 183 were drawn at random. It gave no result on 2 more. Our DFT code's whole resistance differed from SIESTA's by a median 1.3%, and by at most 20%.", "lab_check": "This method missed its lab check. As a share of what measured polycrystals show for each boundary crossed, which is itself uncertain by up to twofold, the median resistance of clean coincidence boundaries was about 90% in Al, 20% in Cu and 20% in Ni. Against less certain measurements it was about 50% in Au and 80% in Mo. Aluminium's coherent twin resisted 9 times as much as in its one measurement, in each of two programs. Earlier studies by this method missed too, as real boundaries in bulk metals resisted more than the calculated ones.", "doubts": ["Some of these results are doubtful; see the notes after them."], "results": {"r²SCAN": {"specific_resistance_fOhm_m2": 0.706, "conductance_per_fOhm_m2": 0.8067, "perfect_crystal's_ballistic_conductance_per_fOhm_m2": {"lower grain": 1.87, "upper grain": 1.88}, "percent_of_channels_reflected": {"lower grain": 56.8, "upper grain": 57.1}, "percent_that_must_reflect_for_want_of_a_channel_at_the_same_wavevector_of_this_cell": {"lower grain": 2.0, "upper grain": 3.0}, "program's_estimate_of_the_k_sum's_error_in_the_conductance_percent": 0.5}, "PBEsol": {"specific_resistance_fOhm_m2": 0.684, "conductance_per_fOhm_m2": 0.8245, "perfect_crystal's_ballistic_conductance_per_fOhm_m2": {"lower grain": 1.88, "upper grain": 1.9}, "percent_of_channels_reflected": {"lower grain": 56.2, "upper grain": 56.5}, "percent_that_must_reflect_for_want_of_a_channel_at_the_same_wavevector_of_this_cell": {"lower grain": 2.0, "upper grain": 3.0}, "program's_estimate_of_the_k_sum's_error_in_the_conductance_percent": 0.5}, "LAK": {"specific_resistance_fOhm_m2": 0.731, "conductance_per_fOhm_m2": 0.7862, "perfect_crystal's_ballistic_conductance_per_fOhm_m2": {"lower grain": 1.84, "upper grain": 1.85}, "percent_of_channels_reflected": {"lower grain": 57.4, "upper grain": 57.5}, "percent_that_must_reflect_for_want_of_a_channel_at_the_same_wavevector_of_this_cell": {"lower grain": 2.0, "upper grain": 3.0}, "program's_estimate_of_the_k_sum's_error_in_the_conductance_percent": 0.6}}, "range_across_methods_as_percent_of_their_mean": 6.6, "resistivity_that_one_such_boundary_across_a_line_every_10_nm_would_add_uOhm_cm": {"r²SCAN": 7.06, "PBEsol": 6.84, "LAK": 7.31}, "copper_calculated_likewise": {"boundary": "Σ5 (210)[001] symmetric tilt boundary", "specific_resistance_fOhm_m2": {"r²SCAN": 0.142, "PBEsol": 0.14, "LAK": 0.146}, "this_boundary's_over_that": {"r²SCAN": 5.0, "PBEsol": 4.9, "LAK": 5.0}}, "the_boundary": {"about": "In r²SCAN, for the clean boundary in the periodic bicrystal. A bond joins atoms within 3.99 Å. An atom is disturbed if its neighbours lie, as a root mean square, over a tenth of the shortest bond from their places in either grain. The grains are distorted even in their middles, so the bicrystal's two boundaries interact. ", "lattice_constants_A": [3.303, 3.303, 3.303], "energy_J_m2": 1.251, "excess_volume_A3_per_A2": 0.15, "repeat's_area_A2": 116.5, "the_boundary's_plane_is": "no mirror or glide plane", "disturbed_atoms_per_nm2": 30.0, "net_bonds_missing_per_nm2": 4.3, "shortest_distances_A": {"bicrystal": {"Nb–Nb": 2.49}, "bulk": {"Nb–Nb": 2.86}}}, "its_electrons": {"method": "r²SCAN", "percent_reflected_at_0.15_eV_below_the_Fermi_level_at_it_and_0.15_eV_above": [58, 57, 57]}, "structure": {"repeat_in_the_plane_A": [[9.3435, 0.0, 0.0], [2.3359, 12.4702, 0.0]], "lower_crystal": {"fills_the_heights_below_A": 2.704, "vectors_A": [[-4.6718, 0.0, 0.0], [-2.3359, -12.4702, 0.0], [0.0, 5.4694, 0.3094]], "atoms_A": [["Nb", 8.176, 6.235, 5.953]]}, "atoms_between_A": [["Nb", 8.175, 1.427, 2.844], ["Nb", 3.505, 1.435, 2.851], ["Nb", 8.177, 6.9, 3.15], ["Nb", 3.502, 6.893, 3.142], ["Nb", 8.169, 12.372, 3.477], ["Nb", 3.508, 12.371, 3.481], ["Nb", 5.836, 5.361, 3.767], ["Nb", 1.175, 5.357, 3.77], ["Nb", 5.838, 10.84, 4.093], ["Nb", 10.506, 10.838, 4.094], ["Nb", 3.509, 3.833, 4.408], ["Nb", 8.175, 3.826, 4.421], ["Nb", 3.498, 9.302, 4.71], ["Nb", 8.175, 9.308, 4.718], ["Nb", 1.188, 2.301, 5.043], ["Nb", 5.822, 2.3, 5.049], ["Nb", 10.516, 7.766, 5.343], ["Nb", 5.835, 7.759, 5.321], ["Nb", 8.171, 0.768, 5.619], ["Nb", 3.506, 0.769, 5.674], ["Nb", 8.177, 6.23, 5.937], ["Nb", 3.511, 6.205, 5.941], ["Nb", 8.176, 11.718, 6.276], ["Nb", 3.492, 11.723, 6.278], ["Nb", 1.183, 4.701, 6.558], ["Nb", 5.836, 4.703, 6.575], ["Nb", 5.838, 10.186, 6.842], ["Nb", 10.501, 10.19, 6.874], ["Nb", 8.174, 3.171, 7.174], ["Nb", 3.51, 3.164, 7.277], ["Nb", 3.491, 8.634, 7.448], ["Nb", 8.185, 8.639, 7.478], ["Nb", 1.173, 1.646, 7.815], ["Nb", 5.83, 1.641, 7.829], ["Nb", 10.528, 7.094, 8.099], ["Nb", 5.833, 7.086, 8.105], ["Nb", 8.165, 0.124, 8.416], ["Nb", 3.506, 0.129, 8.425], ["Nb", 8.179, 5.591, 8.677], ["Nb", 3.52, 5.561, 8.738], ["Nb", 3.499, 11.039, 9.081], ["Nb", 8.163, 11.024, 9.109], ["Nb", 1.199, 4.036, 9.313], ["Nb", 5.823, 4.046, 9.348], ["Nb", 5.821, 9.515, 9.498], ["Nb", 10.517, 9.558, 9.628], ["Nb", 8.17, 2.536, 9.978], ["Nb", 3.496, 7.982, 10.263], ["Nb", 8.189, 8.02, 10.291], ["Nb", 3.509, 2.434, 10.407], ["Nb", 1.049, 0.967, 10.499], ["Nb", 5.96, 0.955, 10.534], ["Nb", 10.516, 6.417, 10.871], ["Nb", 5.868, 6.428, 10.961], ["Nb", 5.833, 11.892, 11.089], ["Nb", 10.506, 11.976, 11.238], ["Nb", 8.211, 4.977, 11.349], ["Nb", 3.504, 5.079, 11.516], ["Nb", 5.805, 9.017, 12.001], ["Nb", 1.077, 3.461, 12.076], ["Nb", 5.93, 3.464, 12.087], ["Nb", 10.553, 8.864, 12.139], ["Nb", 3.412, 10.606, 12.217], ["Nb", 8.221, 10.456, 12.49], ["Nb", 2.012, 0.961, 13.005], ["Nb", 4.988, 0.938, 13.023], ["Nb", 8.169, 7.39, 13.077], ["Nb", 3.485, 7.389, 13.067], ["Nb", 8.153, 1.672, 13.195], ["Nb", 3.478, 3.372, 13.593], ["Nb", 8.15, 4.466, 13.852], ["Nb", 10.428, 11.38, 14.003], ["Nb", 5.783, 11.225, 14.035], ["Nb", 1.348, 5.722, 14.014], ["Nb", 5.574, 5.644, 14.286], ["Nb", 5.832, 8.453, 14.466], ["Nb", 10.377, 8.537, 14.596], ["Nb", 1.025, 2.807, 14.992], ["Nb", 5.866, 2.819, 15.002], ["Nb", 3.314, 12.369, 15.252], ["Nb", 8.208, 12.37, 15.312], ["Nb", 3.459, 9.593, 15.476], ["Nb", 8.061, 9.612, 15.585], ["Nb", 8.12, 6.747, 15.826], ["Nb", 3.425, 6.752, 15.836], ["Nb", 3.432, 1.165, 16.015], ["Nb", 3.432, 4.015, 16.227], ["Nb", 8.085, 3.885, 16.326], ["Nb", 8.112, 1.101, 16.47], ["Nb", 5.75, 10.699, 16.8], ["Nb", 10.452, 10.718, 16.838], ["Nb", 5.744, 7.833, 17.096], ["Nb", 10.46, 7.853, 17.151], ["Nb", 1.082, 5.031, 17.329], ["Nb", 5.766, 5.031, 17.372], ["Nb", 1.12, 2.158, 17.704], ["Nb", 5.744, 2.161, 17.733], ["Nb", 3.445, 11.804, 18.0], ["Nb", 8.096, 11.804, 18.025], ["Nb", 3.439, 8.963, 18.325], ["Nb", 8.097, 8.962, 18.342], ["Nb", 3.432, 6.074, 18.624], ["Nb", 8.104, 6.118, 18.642], ["Nb", 3.425, 3.258, 18.918], ["Nb", 8.109, 3.255, 18.989], ["Nb", 8.113, 0.418, 19.253], ["Nb", 3.428, 0.437, 19.155], ["Nb", 10.446, 10.048, 19.602], ["Nb", 5.767, 10.055, 19.558], ["Nb", 10.444, 7.18, 19.867], ["Nb", 5.765, 7.19, 19.87], ["Nb", 1.109, 4.345, 20.171], ["Nb", 5.756, 4.346, 20.179], ["Nb", 1.107, 1.512, 20.479], ["Nb", 5.761, 1.51, 20.487], ["Nb", 3.458, 11.152, 20.79], ["Nb", 8.087, 11.155, 20.796], ["Nb", 3.443, 8.282, 21.1], ["Nb", 8.099, 8.289, 21.098], ["Nb", 3.435, 5.429, 21.44], ["Nb", 8.11, 5.436, 21.427], ["Nb", 3.433, 2.572, 21.713], ["Nb", 8.111, 2.588, 21.738], ["Nb", 5.77, 12.22, 22.041], ["Nb", 10.449, 12.224, 22.028]], "upper_crystal": {"fills_the_heights_above_A": 22.188, "vectors_A": [[4.6718, 0.0, 0.0], [-2.3359, 12.4702, 0.0], [0.0, -2.8441, 0.3094]], "atoms_A": [["Nb", 8.11, 3.256, 18.939]]}}, "notes_on_the_results": {"doubts": ["The bicrystal in which it was searched was distorted even in its grains' middles, so thicker grains may have another form.", "In the transmission's longer slab r²SCAN leaves a force of 0.14 eV/Å on a relaxed atom."]}, "run_times": ["r²SCAN relaxation between two leads, in our DFT code (217 atoms): 2,020 s on 32 vCPUs (Intel Xeon).", "r²SCAN transmission in our DFT code (317 atoms): 399 s on one H100.", "PBEsol transmission in our DFT code (317 atoms): 458 s on one H100.", "LAK transmission in our DFT code (317 atoms): 1,482 s on one H100."]}